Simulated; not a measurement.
{"formula": "Ag2BeSnSe4", "space_group": "I-42m", "property": "band gap", "method": {"name": "HSE06, without phonons or spin–orbit coupling, but for the values that name the coupling", "program": "dft", "known_error": "In our tests on 80 compounds of Cu or Ag, HSE06 missed the measured gap by 0.35 eV on average, and was usually too narrow."}, "notes": ["The change that spin–orbit coupling makes to the gap is from HSE06 made self-consistent with it.", "The remaining notes are on the crystal's structure and ground state.", "The ground state's two gaps alone don't show whether spin–orbit coupling has inverted the bands."], "values": {"band_gap_eV": 0.73, "gap_type": "direct", "valence_top_at": "Γ", "conduction_bottom_at": "Γ", "least_direct_gap_eV": 0.73, "band_gap_with_spin_orbit_eV": 0.63, "least_direct_gap_with_spin_orbit_eV": 0.63}, "structure": {"cell": {"a": 5.52, "c": 12.643}, "sites": [["Ag", "4d", 0, 0.5, 0.25], ["Be", "2a", 0, 0, 0], ["Sn", "2b", 0, 0, 0.5], ["Se", "8i", 0.2254, 0.2254, 0.1116]], "relaxed_in": "r²SCAN+rVV10", "starting_structure": "a calculated one, made by putting other elements into a structure from the Materials Project or the Crystallography Open Database and relaxing it with the learned potential PET-OMat"}, "ground_state": {"method": "r²SCAN+rVV10", "program": "dft", "energy_above_hull_meV_per_atom": 54, "band_gap_eV": 0.16, "band_gap_with_spin_orbit_eV": 0.1, "magnetic_order": "none"}, "run_times": {"this_property": ["HSE06 single point with band energies, 2 runs (8 atoms, 75 k-points): 22 s (bands at 3 k-points) and 30 s (bands at 2 k-points) on 16 vCPUs (AMD EPYC).", "HSE06 single point (8 atoms, 75 k-points): 82 s on 16 vCPUs (Intel Xeon).", "HSE06+SOC single point (8 atoms, 75 k-points): 1.9 min on 16 vCPUs (AMD EPYC).", "HSE06+SOC single point with band energies (8 atoms, 75 k-points, bands at 3 k-points): 2.9 min on 32 vCPUs (AMD EPYC).", "Together these used 2.6 vCPU-hours."]}}